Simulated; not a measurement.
{"formula": "MgZr2Zn3", "space_group": "P4/mmm", "property": "orbital make-up of the electronic states", "method": {"name": "r²SCAN, with Löwdin's projections of the states", "program": "our DFT code", "known_error": "In our tests on 61 crystals, our DFT code and VASP agreed within 0.05 eV on a centre and 1 point on a share nine times in ten, but another choice of orbitals often changes a share by 10 to 60% of itself, and typically moves a centre by 0.1 eV, or by 0.3 for an early metal's d and 0.7 for a metal's p."}, "notes": ["Our DFT code projects the states on free atoms' orbitals, made orthogonal by Löwdin's method, and our own script averages over energy, so counts and shares are approximate.", "A shell's centre is the mean energy of the middle 80% of its filled states, over all its element's atoms, and its marks are the means around their 10% and 90% points. Its count includes its share of the bonds, so a formally empty shell has one too.", "In our tests against measurement (in arXiv:1505.05245 and arXiv:2007.11150), r²SCAN put the d states of Zn and Cd 1.6 to 3.2 eV too high.", "Energies are from the Fermi level, and states are counted down to −17 eV. A shell may have gaps between its marks, so its centre is a mean and needn't be a level. Weight in a distant band can pull a mark far out, and the centre too.", "Densities of states are of both spins, and are converged to about 5%, except beside narrow peaks and in dips. Those at the Fermi level are averaged over about 0.1 eV, so beside a steep edge they take in its tail.", "The rest of the states lies in shells that aren't named, such as most elements' outer s, or in no orbital, as between the atoms. Most metals' empty p shells aren't projected on, so their neighbours' counts and shares take in part of that weight."], "caution": "The crystal's structure or ground state is in some doubt; see the notes after the results.", "structure": {"cell": {"a": 3.091, "c": 11.278}, "sites": [["Mg", "1a", 0, 0, 0], ["Zr", "2g", 0, 0, 0.3288], ["Zn", "1d", 0.5, 0.5, 0.5], ["Zn", "2h", 0.5, 0.5, 0.1576]], "relaxed_in": "r²SCAN", "starting_structure": "a calculated one from the Alexandria database"}, "values": {"filled_shells": {"Zr 4d": {"electrons_per_atom": 3.6, "centre_eV": -1.6, "lower_mark_eV": -4.7, "upper_mark_eV": -0.3}, "Zn 3d": {"electrons_per_atom": 9.9, "centre_eV": -7.29, "lower_mark_eV": -7.5, "upper_mark_eV": -7.0}}, "states_at_the_fermi_level_per_eV_per_atom": 0.58, "mean_states_per_eV_per_atom_in_ranges_from_the_fermi_level": {"−1.5 to 0 eV": 0.67, "−0.3 to 0 eV": 0.62, "0 to 0.3 eV": 0.54, "0 to 1.5 eV": 0.4}, "shares_at_the_fermi_level_percent": {"Zr 4d": 72, "Zn 3d": 1, "the rest": 27}, "states_at_the_fermi_level_per_eV_per_atom_of_its_element": {"Zr 4d": 1.25, "Zn 3d": 0.015}}, "ground_state": {"method": "r²SCAN", "program": "our DFT code", "energy_above_hull_meV_per_atom": 60, "magnetic_order": "ferromagnetic", "kind_of_order_is_decided_in_this_method": false}, "notes_on_the_results": {"notes": ["Within 1.5 eV of the Fermi level the density of states, per eV and atom and averaged over about 0.1 eV, is highest (0.76) at −0.40 eV. It stays above half of that from −2.33 to +0.83 eV, which reaches beyond those 1.5 eV. Within 1.5 eV of the Fermi level it is lowest (0.28) at +1.10 eV.", "The remaining notes are on the crystal's structure and ground state.", "The magnetic order is undecided, since the lowest states are too close to rank with confidence. DFT often gives a metal weak moments that the real one lacks, so this one's may not be real."]}, "run_times": {"this_property": ["Our DFT code, r²SCAN single point with density of states, 4 runs (6 atoms, 2,646-point k-mesh for the density of states, spin-polarised): from 27 s (484 k-points) to 52 s (1,445 k-points) on 16 vCPUs (AMD EPYC), summing to 2.3 min."]}}